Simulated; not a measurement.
{"formula": "Ca2MgO3", "space_group": "P-3m1", "property": "point defect", "of": {"defect": "Ca on Mg's site"}, "method": {"name": "HSE06 supercell at one k-point, with the atoms held where r²SCAN left them after a search in PBEsol, and corrected for its size", "program": "VASP 6.6.1, with our DFT code for the band gap and the permittivities, and pydefect 0.10.1 for the correction", "known_error": "This sort of defect wasn't checked systematically, but donors' levels deeper than 0.1 eV were 0.3 eV from measured ones on average, and anion vacancies' 0.5 eV."}, "notes": ["Charges from +2 to −2 were calculated, in a supercell of 54 atoms whose images lie 9.8 Å apart. There, at one mean-value k-point, away from Γ, VASP relaxed 15 defect structures with PBEsol, and then, with r²SCAN, the best at each charge that the defect held. A relaxation stops, often at its first step in the second functional, once it is predicted to gain under 4 meV more in the first or 8 meV in the second, and that gain is counted. One that runs out of steps may have up to 50 meV left. The size correction (after Kumagai and Oba) uses a static permittivity of 13.2 to 13.9 by axis.", "An electron that might trap itself beside it wasn't sought.", "The remaining notes are on the crystal's structure and ground state.", "The gap in r²SCAN is typically 20 to 30% too narrow, by our tests."], "caution": "Some of these results are doubtful; see the notes after them.", "values": {"stable_charges": null, "transition_levels": null}, "structure": {"cell": {"a": 3.257, "c": 7.999}, "sites": [["Ca", "2d", "1/3", "2/3", 0.323], ["Mg", "1a", 0, 0, 0], ["O", "1b", 0, 0, 0.5], ["O", "2d", "1/3", "2/3", 0.8536]], "relaxed_in": "r²SCAN", "starting_structure": "a calculated one from the Open Quantum Materials Database"}, "ground_state": {"method": "r²SCAN", "program": "our DFT code", "energy_above_hull_meV_per_atom": 80, "magnetic_order": "none"}, "notes_on_the_results": {"notes": ["VASP then ran HSE06 on two of the defect's structures and on the perfect cell, with the atoms held. Those are the states that were stable in r²SCAN or might become so, and the hybrid hasn't tested any other charge. The valence-band top is the perfect cell's highest level, moved by r²SCAN's step from its k-point to the true top, and the gap of 5.7 eV is HSE06's by our DFT code.", "Its levels in HSE06 aren't settled, since the study in r²SCAN, with self-interaction taken out, traps a hole on it, and the hybrid binds it less than that study does, and by under 0.6 eV if at all, on a structure from that study.", "Counting from the valence-band top, the study from r²SCAN's energies, in the same gap, has (+1/0) at 0.39 eV. That study's energy at a charge of +1 isn't plain r²SCAN's, whose self-interaction tends to spread a carrier. The trapped hole's energy is taken from its orbital, as calculated in the same structure without that carrier. Not all of that study's levels are settled.", "These further numbers aren't settled. By HSE06's own states, at +1 and 0, (+1/0) lies 0.07 eV inside the valence band, and the charge is 0 throughout the gap."]}, "run_times": {"this_property": ["Our DFT code, r²SCAN single point (6 atoms, 144 k-points): 2 s on 4 vCPUs (Intel Xeon 6975P-C).", "Our DFT code, HSE06 single point with band energies (6 atoms, 72 k-points, bands at 1 k-point): 7 s on 16 vCPUs (AMD EPYC).", "Our DFT code, r²SCAN single point with band energies (6 atoms, 243 k-points, bands at 4 k-points): 4 s on 4 vCPUs (Intel Xeon 6975P-C).", "Our DFT code, r²SCAN DFPT Γ-point phonons, permittivity and Born charges with their ground state (6 atoms, 144 k-points, further k-points of its own for the field's response): 19 s on 4 vCPUs (AMD EPYC).", "pydefect, finite-size charge corrections, 18 runs: 2 to 3 s each on 4 vCPUs, summing to 41 s.", "Its runs, timed or not, include those on the perfect crystal, and the semilocal search for the defect's structures."]}}